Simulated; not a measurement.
{"formula": "CsRbCdBr4", "space_group": "P2_1/m", "property": "refractive index and optical absorption", "method": {"name": "r²SCAN+rVV10 by independent particles, moved to HSE06's gap, without excitons, local fields, phonons or spin–orbit coupling", "program": "dft", "known_error": "In our tests on 54 crystals with direct gaps over 1.2 eV, it missed the refractive index measured below the gap by 3% on average, while Abbe numbers were about a quarter too high, and absorption near the edge was often only half the measured."}, "notes": ["The onsets rest on HSE06's gap, which is too narrow in such halides, and leave out excitons, which lower a real edge and so take back part of that error. In our tests on five, that gap lay from 1.5 eV under the measured edge of absorption to 0.3 above it.", "The remaining notes are on the crystal's structure and ground state.", "The gap of a halide in r²SCAN+rVV10 is typically 25 to 35% too narrow, by our tests."], "caution": "Some of these results are doubtful; see the notes after them.", "structure": {"cell": {"a": 7.099, "b": 7.664, "c": 10.366, "beta": 111.55}, "sites": [["Cs", "2e", 0.1953, 0.25, 0.4125], ["Rb", "2e", 0.3083, 0.25, 0.9657], ["Cd", "2e", 0.6935, 0.25, 0.7864], ["Br", "2e", 0.8793, 0.25, 0.0553], ["Br", "2e", 0.9216, 0.25, 0.6436], ["Br", "4f", 0.5488, 0.016, 0.2713]], "relaxed_in": "r²SCAN+rVV10", "starting_structure": "a calculated one from the Alexandria database"}, "values": {"refractive_index_at_long_wavelengths": 1.74, "electronic_permittivity": 3.01, "refractive_index_at_589_nm": 1.77, "refractive_index_at_589_nm_by_polarisation": {"at 37° from a": 1.76, "along b": 1.76, "at 15° from c": 1.78}, "birefringence_at_long_wavelengths": 0.019, "birefringence_at_589_nm": 0.021, "abbe_number": 30, "onset_of_direct_absorption_at_1_per_μm_eV": 4.47, "onset_above_band_gap_eV": 0.07, "onset_of_direct_absorption_at_10_per_μm_eV": 5.19, "direct_absorption_at_589_nm_per_μm": 0, "efficiency_of_an_ideal_solar_cell_0.5_μm_thick_by_direct_absorption_percent": 0.0}, "ground_state": {"method": "r²SCAN+rVV10", "program": "dft", "energy_above_hull_meV_per_atom": 30, "magnetic_order": "none"}, "notes_on_the_results": {"notes": ["Every transition is moved up by 0.66 eV, which makes the least direct gap 4.39 eV, as in HSE06. That is also its band gap.", "The transition across r²SCAN+rVV10's least direct gap, at Γ, is allowed: its Kane energy 2|p|²/m is 1.90 eV, as a mean over polarisations.", "Some polarisation reaches 1 per μm at 4.40 eV, and at 4.87 eV all of them do, a spread of 0.47 eV. The first polarisation lies along b and the last at 7° from c, 90° apart.", "Up to 11 eV, the mean ε₂, smoothed by 0.1 eV, has peaks of 2.0 at 6.0 eV and 4.0 at 8.3 eV.", "Spin–orbit coupling, which is left out, narrows the band gap by 0.07 eV, and may move the onsets by as much."]}, "run_times": {"this_property": ["HSE06 single point with band energies (14 atoms, 12 k-points, bands at 6 k-points): 17 s on 16 vCPUs (AMD EPYC).", "r²SCAN+rVV10 single point with independent-particle optics (14 atoms, 36 k-points, 155 bands, k·p interpolation between the k-points): 83 s on 4 vCPUs (AMD EPYC).", "r²SCAN+rVV10 single point with independent-particle optics (14 atoms, 36 k-points, 1 k-point for the optics, 41 empty bands): 41 s on 4 vCPUs (Intel Xeon).", "Together these used 13 vCPU-minutes."]}}